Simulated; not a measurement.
{"formula": "Cs3K2TlBr6", "space_group": "C2/m", "property": "band gap", "method": {"name": "HSE06, without phonons or spin–orbit coupling, but for the values that name the coupling", "program": "dft", "known_error": "In our tests on ten halides of Tl or Pb, HSE06 without spin–orbit coupling missed the measured gap by 0.3 eV on average, either way."}, "notes": ["The change that spin–orbit coupling makes to the gap is from HSE06 made self-consistent with it.", "In our tests on five halides of Tl or Pb, HSE06's gap with the coupling was 0.4 to 1.0 eV narrower than the measured one.", "Coordinates of k are in the reciprocal axes of the conventional cell."], "structure": {"cell": {"a": 21.264, "b": 4.837, "c": 9.795, "beta": 103.92}, "sites": [["Cs", "2a", 0, 0, 0], ["Cs", "4i", 0.3352, 0, 0.6645], ["K", "4i", 0.3324, 0, 0.1643], ["Tl", "2c", 0, 0, 0.5], ["Br", "4i", 0.1622, 0, 0.6027], ["Br", "4i", 0.1726, 0, 0.0698], ["Br", "4i", 0.4921, 0, 0.2618]], "relaxed_in": "r²SCAN+rVV10", "starting_structure": "a calculated one from the Alexandria database"}, "values": {"band_gap_eV": 4.63, "gap_type": "indirect", "valence_top_at": "zone-boundary point k = (0.5, 0.5, −0.5)", "conduction_bottom_at": "zone-boundary point k = (1, 0, −0.5)", "least_direct_gap_eV": 4.72, "least_direct_gap_at": "zone-boundary point k = (0, 0, 0.5)", "band_gap_with_spin_orbit_eV": 4.36, "least_direct_gap_with_spin_orbit_eV": 4.44}, "ground_state": {"method": "r²SCAN+rVV10", "program": "dft", "energy_above_hull_meV_per_atom": 36, "band_gap_eV": 4.08, "band_gap_with_spin_orbit_eV": 3.81, "magnetic_order": "none"}, "run_times": {"this_property": ["HSE06 single point with band energies, 2 runs (12 atoms): 19 s (10 k-points, bands at 2 k-points) and 27 s (15 k-points, bands at 7 k-points) on 16 vCPUs (Intel Xeon).", "HSE06+SOC single point with band energies (12 atoms, 10 k-points, bands at 2 k-points): 88 s on 16 vCPUs (Intel Xeon).", "Together these used 36 vCPU-minutes."]}}